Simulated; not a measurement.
{"formula": "CsRbSe5", "space_group": "Cm", "property": "Bader charges", "method": {"name": "r²SCAN+rVV10, with Bader's analysis of the density", "program": "our DFT code", "known_error": "In our tests on over 100 crystals, our DFT code's and VASP's mean charges of an element differed by 0.01 e in the median, and by about 0.3 e at most, in perchlorates, where our DFT code's match a calculation with all the electrons."}, "notes": ["Sites are numbered by element in the order of the structure's list, and are given only where an element's atoms differ by 0.05 e or more.", "A Bader charge is not an oxidation state: in a salt it's usually smaller, and in an alloy it also counts how the atoms share the space.", "Our own script averages the atoms' charges, and gives any maximum of the density on a bond between two like atoms of a non-metal or metalloid to those atoms.", "The remaining notes are on the crystal's structure and ground state.", "The gap in r²SCAN+rVV10 is typically 20 to 30% too narrow, by our tests."], "structure": {"cell": {"a": 11.301, "b": 8.588, "c": 5.172, "beta": 116.88}, "sites": [["Cs", "2a", 0, 0, 0], ["Rb", "2a", 0.3642, 0, 0.7259], ["Se", "2a", 0.6806, 0, 0.367], ["Se", "4b", 0.1037, 0.2788, 0.6216], ["Se", "4b", 0.2623, 0.2754, 0.1132]], "relaxed_in": "r²SCAN+rVV10", "starting_structure": "a calculated one from the Open Quantum Materials Database"}, "values": {"mean_charges_e": {"Cs": 0.78, "Rb": 0.82, "Se": -0.32}, "charges_of_unlike_sites_e": {"Se1": 0.0, "Se2": -0.39, "Se3": -0.41}, "mean_basin_volumes_Å3": {"Cs": 36.1, "Rb": 28.8, "Se": 31.8}}, "ground_state": {"method": "r²SCAN+rVV10", "program": "our DFT code", "energy_above_hull_meV_per_atom": 13, "magnetic_order": "none"}, "run_times": {"this_property": ["Our DFT code, r²SCAN+rVV10 single point with Bader charges (7 atoms, 180 k-points): 75 s on 4 vCPUs (Intel Xeon)."]}}